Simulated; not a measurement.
{"formula": "CuSn(PO4)2", "space_group": "P2_1/m", "property": "magnetic ground state among collinear orders", "method": {"name": "r²SCAN+U (U = 3 eV on Cu)", "program": "dft", "known_error": "It can choose the wrong order, or give one to a crystal that really has none, and on three antiferromagnets of divalent Cu in our tests, r²SCAN with a U made the strongest coupling 1.3 to 1.9 times the measured one. Its competing phases and elements may have used one too. Put on one zero, their energies agreed within 0.13 meV per atom in nine of ten, but about one magnetic run in fifty ended in another state."}, "notes": ["The moments are spins alone, and a site's is that within a sphere whose radius is about 0.4 of its atom's shortest bond.", "A label such as O2 counts that element's sites, in the structure's order.", "The values with spin–orbit coupling rest on a further run, with no atom moved and the spins started along c. All the others leave it out.", "In our tests on ten oxides and oxychlorides of divalent Cu, the gap in r²SCAN with a U missed measured ones by 0.4 eV on average, and was from 1.0 too narrow to 0.4 too wide."], "caution": "Some of these results are doubtful; see the notes after them.", "structure": {"cell": {"a": 4.897, "b": 5.967, "c": 9.821, "beta": 92.48}, "sites": [["Cu", "2e", 0.1136, 0.25, 0.2112], ["Sn", "2e", 0.4346, 0.25, 0.7186], ["P", "2e", 0.616, 0.25, 0.4061], ["P", "2e", 0.8877, 0.25, 0.909], ["O", "2e", 0.1899, 0.25, 0.8771], ["O", "2e", 0.3091, 0.25, 0.3809], ["O", "2e", 0.6829, 0.25, 0.5607], ["O", "2e", 0.8579, 0.25, 0.0605], ["O", "4f", 0.2732, 0.5535, 0.1647], ["O", "4f", 0.2456, 0.543, 0.6588]], "relaxed_in": "r²SCAN+U (U = 3 eV on Cu)", "starting_structure": "a calculated one from the Materials Project"}, "values": {"magnetic_order": "antiferromagnetic", "kind_of_order_is_decided_in_this_method": true, "net_moment_μB_per_formula_unit": 0.0, "site_moments_μB": {"Cu": [0.75, -0.75], "O2": [0.05, -0.05], "O4": [0.04, -0.04]}, "with_spin_orbit": {"sizes_of_spin_moments_μB": {"Cu": 0.75}}, "without_it_on_the_same_k_points": {"sizes_of_spin_moments_μB": {"Cu": 0.75}}, "list_of_orders": [{"order": "the ground state's order (spins opposed in none of the Cu–Cu pairs at 4.90 Å, half at 5.19 Å and half at 6.55 Å)", "energy_meV_per_magnetic_atom": -5.3}, {"order": "spins opposed in all of the Cu–Cu pairs at 4.90 Å, half at 5.19 Å and half at 6.55 Å", "energy_meV_per_magnetic_atom": -5.3}, {"order": "spins opposed in none of the Cu–Cu pairs at 4.90 Å, all at 5.19 Å and none at 6.55 Å", "energy_meV_per_magnetic_atom": -3.8}, {"order": "spins opposed in none of the Cu–Cu pairs at 4.90 Å, all at 5.19 Å and all at 6.55 Å", "energy_meV_per_magnetic_atom": -3.8}, {"order": "parallel spins", "energy_meV_per_magnetic_atom": 0}]}, "ground_state": {"method": "r²SCAN+U", "program": "dft", "energy_above_hull_meV_per_atom": 28}, "notes_on_the_results": {"notes": ["By their coarse meshes of k-points, the list's energies can be several meV off.", "Spins are parallel out to 4.90 Å, and opposed in half of the Cu–Cu pairs at 5.19 Å and in all at 5.97 Å. The spins form (010) layers 3.0 Å apart, two up and two down.", "This is the lowest state found from 11 collinear starts. The list's distances and energies, per Cu, are from rougher runs with fewer k-points, on the structure relaxed from parallel spins. With the full k-points, and relaxed only where that promised a gain, this state lies 5.3 meV per Cu below parallel spins. Relaxing this order promised next to no gain, so its structure is the one to which the parallel start relaxed. The list leaves out further states, from −3.8 up.", "The electrons with a U may settle in several states, and this is the lowest that a search found in this cell."]}}